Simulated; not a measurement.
{"formula": "BaSi6ON8", "space_group": "Imm2", "property": "Raman spectrum", "method": {"name": "harmonic modes at Γ, from force constants, Born charges and Raman tensors by perturbation theory in r²SCAN, with Placzek's formula for a powder's areas at 532 nm and 300 K, off resonance", "program": "The DFT code, with our own scripts for the modes, their symmetries and their areas", "known_error": "In our tests on 40 insulators, half of 110 measured Raman lines were met within 1.4%, and nine in ten within 7%; the line of largest area was the one that is measured strongest in 8 of 10 crystals (whose spectra we took from memory), and no efficiency was set against a measured one."}, "notes": ["Strongest means of largest area. Widths aren't calculated, and a narrow line may stand taller.", "Only a few kinds of bond are examined in naming a mode's motion, so it may also stretch others.", "Stability away from Γ wasn't calculated.", "The remaining notes are on the crystal's structure and ground state.", "The gap in r²SCAN is typically 20 to 30% too narrow, by our tests."], "structure": {"cell": {"a": 8.12, "b": 9.717, "c": 4.841}, "sites": [["Ba", "2a", 0, 0, 0], ["Si", "4d", 0, 0.339, 0.4615], ["Si", "8e", 0.1959, 0.3406, 0.9653], ["O", "2b", 0, 0.5, 0.379], ["N", "4c", 0.2282, 0, 0.4356], ["N", "4d", 0, 0.3121, 0.8111], ["N", "8e", 0.1747, 0.2776, 0.3037]], "relaxed_in": "r²SCAN", "starting_structure": "a calculated one from the Materials Project"}, "values": {"lines_allowed_by_symmetry": 45, "strongest_line_cm-1": 192, "strongest_line_percent_of_area": 18, "strongest_line_efficiency_1e-9_per_cm_per_sr": 21, "total_efficiency_1e-9_per_cm_per_sr": 110, "lines": [{"frequency_cm-1": 76, "symmetry": "B2", "area_percent_of_strongest": 15, "kinetic_energy_and_motion": "Ba 68%, Si 16%"}, {"frequency_cm-1": 77, "symmetry": "B1", "area_percent_of_strongest": 12, "kinetic_energy_and_motion": "Ba 67%, Si 17%"}, {"frequency_cm-1": 78, "symmetry": "A1", "area_percent_of_strongest": 60, "kinetic_energy_and_motion": "Ba 67%, Si 18%"}, {"frequency_cm-1": 192, "symmetry": "A1", "area_percent_of_strongest": 100, "kinetic_energy_and_motion": "N 56%, O 29%"}, {"frequency_cm-1": 247, "symmetry": "B1", "area_percent_of_strongest": 1, "kinetic_energy_and_motion": "O 63%, N 33%"}, {"frequency_cm-1": 266, "symmetry": "A1", "area_percent_of_strongest": 49, "kinetic_energy_and_motion": "N 89%"}, {"frequency_cm-1": 280, "symmetry": "A2", "area_percent_of_strongest": 1, "kinetic_energy_and_motion": "N 84%, Si 16%"}, {"frequency_cm-1": 290, "symmetry": "B1", "area_percent_of_strongest": 49, "kinetic_energy_and_motion": "N 84%"}, {"frequency_cm-1": 328, "symmetry": "B2", "area_percent_of_strongest": 1, "kinetic_energy_and_motion": "Si 70%, N 21%"}, {"frequency_cm-1": 336, "symmetry": "B2", "area_percent_of_strongest": 4, "kinetic_energy_and_motion": "Si 74%, N 26%"}, {"frequency_cm-1": 342, "symmetry": "A2", "area_percent_of_strongest": "<1", "kinetic_energy_and_motion": "Si 76%, N 24%"}, {"frequency_cm-1": 349, "symmetry": "A1", "area_percent_of_strongest": 12, "kinetic_energy_and_motion": "O 42%, N 35%, Si 23%"}, {"frequency_cm-1": 356, "symmetry": "A2", "area_percent_of_strongest": "<1", "kinetic_energy_and_motion": "Si 78%, N 22%"}, {"frequency_cm-1": 386, "symmetry": "B1", "area_percent_of_strongest": 2, "kinetic_energy_and_motion": "N 51%, Si 40%"}, {"frequency_cm-1": 397, "symmetry": "B2", "area_percent_of_strongest": "<1", "kinetic_energy_and_motion": "N 88%"}, {"frequency_cm-1": 399, "symmetry": "A2", "area_percent_of_strongest": 11, "kinetic_energy_and_motion": "Si 74%, N 26%"}, {"frequency_cm-1": 433, "symmetry": "B1", "area_percent_of_strongest": 4, "kinetic_energy_and_motion": "N 69%, Si 17%"}, {"frequency_cm-1": 443, "symmetry": "A1", "area_percent_of_strongest": 3, "kinetic_energy_and_motion": "N 88%"}, {"frequency_cm-1": 460, "symmetry": "B2", "area_percent_of_strongest": 4, "kinetic_energy_and_motion": "N 51%, Si 49%"}, {"frequency_cm-1": 484, "symmetry": "A1", "area_percent_of_strongest": 23, "kinetic_energy_and_motion": "Si 57%, N 37%"}, {"frequency_cm-1": 495, "symmetry": "B1", "area_percent_of_strongest": 2, "kinetic_energy_and_motion": "Si 79%, N 20%"}, {"frequency_cm-1": 516, "symmetry": "A1", "area_percent_of_strongest": 24, "kinetic_energy_and_motion": "N 54%, Si 43%"}, {"frequency_cm-1": 529, "symmetry": "A2", "area_percent_of_strongest": 11, "kinetic_energy_and_motion": "Si 74%, N 26%"}, {"frequency_cm-1": 592, "symmetry": "B2", "area_percent_of_strongest": "<1", "kinetic_energy_and_motion": "Si 60%, N 37%"}, {"frequency_cm-1": 638, "symmetry": "A1", "area_percent_of_strongest": 12, "kinetic_energy_and_motion": "Si 84%"}, {"frequency_cm-1": 640, "symmetry": "B1", "area_percent_of_strongest": 1, "kinetic_energy_and_motion": "Si 78%, N 20%"}, {"frequency_cm-1": 677, "symmetry": "B2", "area_percent_of_strongest": 14, "kinetic_energy_and_motion": "Si 93%"}, {"frequency_cm-1": 679, "symmetry": "B1", "area_percent_of_strongest": 10, "kinetic_energy_and_motion": "Si 57%, N 42%"}, {"frequency_cm-1": 689, "symmetry": "A1", "area_percent_of_strongest": 7, "kinetic_energy_and_motion": "Si 62%, N 34%"}, {"frequency_cm-1": 766, "symmetry": "A1", "area_percent_of_strongest": 59, "kinetic_energy_and_motion": "Si 80%, N 19%"}, {"frequency_cm-1": 832, "symmetry": "A2", "area_percent_of_strongest": "<1", "kinetic_energy_and_motion": "N 79%, Si 21%; stretches Si–N"}, {"frequency_cm-1": 850, "symmetry": "B1", "area_percent_of_strongest": 4, "kinetic_energy_and_motion": "N 76%, Si 24%; stretches Si–N"}, {"frequency_cm-1": 853, "symmetry": "A1", "area_percent_of_strongest": 4, "kinetic_energy_and_motion": "N 73%, Si 27%; stretches Si–N"}, {"frequency_cm-1": 860, "symmetry": "A2", "area_percent_of_strongest": 3, "kinetic_energy_and_motion": "N 79%, Si 21%; stretches Si–N"}, {"frequency_cm-1": 875, "symmetry": "B2", "area_percent_of_strongest": 3, "kinetic_energy_and_motion": "N 72%, Si 28%; stretches Si–N"}, {"frequency_cm-1": 913, "symmetry": "A1", "area_percent_of_strongest": 13, "kinetic_energy_and_motion": "N 77%, Si 23%; stretches Si–N"}, {"frequency_cm-1": 924, "symmetry": "B1", "area_percent_of_strongest": 3, "kinetic_energy_and_motion": "N 84%, Si 16%; stretches Si–N"}, {"frequency_cm-1": 927, "symmetry": "B2", "area_percent_of_strongest": 11, "kinetic_energy_and_motion": "N 96%; stretches Si–N"}, {"frequency_cm-1": 972, "symmetry": "B2", "area_percent_of_strongest": 3, "kinetic_energy_and_motion": "N 68%, Si 21%; stretches Si–N"}, {"frequency_cm-1": 973, "symmetry": "B1", "area_percent_of_strongest": 2, "kinetic_energy_and_motion": "N 81%, Si 19%; stretches Si–N"}, {"frequency_cm-1": 979, "symmetry": "A2", "area_percent_of_strongest": 1, "kinetic_energy_and_motion": "N 80%, Si 20%; stretches Si–N"}, {"frequency_cm-1": 998, "symmetry": "A1", "area_percent_of_strongest": 13, "kinetic_energy_and_motion": "N 87%; stretches Si–N"}, {"frequency_cm-1": 1103, "symmetry": "B2", "area_percent_of_strongest": "<1", "kinetic_energy_and_motion": "N 74%, Si 17%; stretches Si–N"}, {"frequency_cm-1": 1146, "symmetry": "A2", "area_percent_of_strongest": "<1", "kinetic_energy_and_motion": "N 81%, Si 19%; stretches Si–N"}, {"frequency_cm-1": 1157, "symmetry": "B2", "area_percent_of_strongest": "<1", "kinetic_energy_and_motion": "O 61%, N 22%, Si 17%; stretches Si–O"}], "optical_modes_by_where_symmetry_allows_them": {"Raman": "9A2", "Raman and infrared": "13A1 + 11B1 + 12B2"}, "mean_electronic_permittivity": 3.97}, "ground_state": {"method": "r²SCAN", "program": "dft", "energy_above_hull_meV_per_atom": 0, "magnetic_order": "none"}, "notes_on_the_results": {"notes": ["In the vibration at 192 cm⁻¹, with the largest move of an atom taken as 0.1 Å, the first-order changes of length include −0.05 to +0.08 Å for Ba–N (2.81 to 3.30 Å long, and changing most at 3.17).", "Polar modes are given at their transverse frequencies, with only the Raman area that is scattered within about 15 cm⁻¹ of those. Their longitudinal and oblique waves scatter at other frequencies, up to 1238 cm⁻¹, and are left out of the lines, the total and the shares."]}, "run_times": {"this_property": ["r²SCAN DFPT Γ-point phonons, permittivity and Born charges with their ground state (16 atoms, 45 k-points, further k-points of its own for the field's response): 31 s on 16 vCPUs (AMD EPYC).", "r²SCAN DFPT Raman tensors and χ⁽²⁾ with their ground state (16 atoms, 24 k-points, 81-point k-mesh for the density and further k-points of its own for the field's response): 50 s on 16 vCPUs (AMD EPYC).", "Together these used 22 vCPU-minutes."]}}